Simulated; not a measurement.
{"formula": "La7GeBi2N2", "space_group": "I4/mmm", "property": "relaxed structure and formation energy", "method": {"name": "r²SCAN+rVV10", "program": "dft"}, "notes": ["A learned potential took the relaxation's first steps, and DFT finished it. No distortion of lower symmetry was looked for, except any that an order of spins or orbitals brings, so the crystal may be unstable against one.", "The values with spin–orbit coupling rest on a further run, with no atom moved. All the others leave it out.", "The hull is built from a list of measured and predicted phases of these elements, in the same method. Most of those were relaxed by a learned potential and then loosely by DFT, which in a few left the potential's cell as it was.", "Without spin–orbit coupling, which lowers free atoms of Tl, Pb, Bi and Po, the cohesive energy is too high.", "The states at the Fermi level are averaged over about 0.1 eV.", "A label such as La1 counts that element's sites, in the structure's order.", "Our list of phases has no other structure of this formula, so none was compared."], "values": {"formation_energy_eV_per_atom": -1.174, "energy_above_hull_meV_per_atom": 30, "cohesive_energy_eV_per_atom": 5.2, "band_gap_eV": 0.0, "states_at_fermi_level_per_eV_per_atom": 0.75, "unenhanced_sommerfeld_coefficient_mJ_per_K2_per_mol_of_atoms": 1.78, "density_g_per_cm3": 7.42, "volume_Å3_per_atom": 27.79, "magnetic_order": "none", "formation_energy_with_spin_orbit_eV_per_atom": -1.165, "band_gap_with_spin_orbit_eV": 0.0, "states_at_fermi_level_with_spin_orbit_per_eV_per_atom": 0.76, "dimensions_of_bonding": 3, "is_polar": false, "nearest_neighbours_Å": {"La–N": 2.42, "La–Ge": 3.41, "La–Bi": 3.42}, "neighbours": {"La1": "2 N at 2.67 Å (180° apart), 8 La at 3.41 Å and 4 Ge at 3.53 Å", "La2": "1 N at 2.42 Å, 5 Bi (1 at 3.42 and 4 at 3.54 Å) and 4 La at 3.74 Å", "La3": "2 N at 2.52 Å (164° apart), 8 La (2 at 3.41, 4 at 3.53 and 2 at 3.74 Å), 2 Ge at 3.41 Å and 2 Bi at 3.55 Å", "Ge": "12 La (8 at 3.41 and 4 at 3.53 Å) [cuboctahedron]", "Bi": "9 La (1 at 3.42, 4 at 3.54 and 4 at 3.55 Å)", "N": "6 La (1 at 2.42, 4 at 2.52 and 1 at 2.67 Å) [NLa₆ octahedron, uneven bonds, angles 82 to 98°]"}, "lowest_mixture_of_other_formulas": [{"formula": "La2BiN", "space_group": "P4/nmm", "share_of_atoms": 0.667, "formation_energy_eV_per_atom": -1.521, "structure_is_from": "the Materials Project"}, {"formula": "La4Ge3", "space_group": "I-43d", "share_of_atoms": 0.194, "formation_energy_eV_per_atom": -0.979, "structure_is_by_analogy": true}, {"formula": "La", "share_of_atoms": 0.139}], "energy_above_that_mixture_meV_per_atom": 30}, "structure": {"cell": {"a": 4.997, "c": 26.713}, "sites": [["La", "2a", 0, 0, 0], ["La", "4e", 0, 0, 0.1907], ["La", "8g", 0, 0.5, 0.0867], ["Ge", "2b", 0, 0, 0.5], ["Bi", "4e", 0, 0, 0.3189], ["N", "4e", 0, 0, 0.1001]], "relaxed_in": "r²SCAN+rVV10", "before_relaxation": {"source": "a calculated one from the Alexandria database", "space_group": "I4/mmm", "cell": {"a": 5.026, "c": 26.86}, "sites": [["La", "2a", 0, 0, 0], ["La", "4e", 0, 0, 0.1903], ["La", "8g", 0, 0.5, 0.0871], ["Ge", "2b", 0, 0, 0.5], ["Bi", "4e", 0, 0, 0.3186], ["N", "4e", 0, 0, 0.0986]]}}, "notes_on_the_results": {"notes": ["The formation energy is relative to double hcp La, diamond Ge, rhombohedral Bi and N₂ molecules.", "No lower state came from starting with parallel spins. The first, coarse run had moments, which died in the relaxation."], "on_the_method": {"known_error": "On compounds with a large volume per atom in our tests, it missed measured formation enthalpies by 0.06 eV per atom and volumes by 1.7% on average. Its competing phases and elements may have used any of our builds. Put on one zero, their energies agreed within 0.13 meV per atom in nine of ten, but about one magnetic run in fifty ended in another state."}}, "run_times": {"relaxation_and_ground_state": ["The learned potential PET-MAD, first guess at the structure, which DFT may not use (12 atoms): 12 s on 4 vCPUs (AMD EPYC).", "r²SCAN+rVV10 single point, 5 runs (12 atoms): from 10 s (100 k-points, light settings) to 23 s (256 k-points) on 4 vCPUs (AMD EPYC), summing to 95 s.", "r²SCAN+rVV10 relaxation, 2 runs (12 atoms, 128 k-points, spin-polarised, 5 steps): 23 to 24 s each on 16 vCPUs (AMD EPYC).", "r²SCAN+rVV10 single point with band energies (12 atoms, 128 k-points, bands at 91 k-points): 16 s on 16 vCPUs (AMD EPYC).", "r²SCAN+rVV10 single point with density of states (12 atoms, 64 k-points, 512-point k-mesh for the density of states): 11 s on 16 vCPUs (AMD EPYC).", "r²SCAN+rVV10+SOC single point with density of states (12 atoms, 64 k-points, 512-point k-mesh for the density of states): 31 s on 16 vCPUs (AMD EPYC).", "Together these used 35 vCPU-minutes."]}}